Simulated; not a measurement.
{"formula": "Ti5Ge3", "space_group": "I4/mcm", "property": "magnetic ground state among collinear orders", "method": {"name": "r²SCAN", "program": "dft", "known_error": "On metals with no moment on V to Ni or in an f shell in our tests, it told rightly whether a magnet has a net moment or is an antiferromagnet in 4 of 7, gave moments to 7 of 18 that have no magnetic order, and made weak magnets' moments several times too large. Its competing phases and elements may have used any of our builds. Put on one zero, their energies agreed within 0.13 meV per atom in nine of ten, but about one magnetic run in fifty ended in another state."}, "notes": ["The moments are spins alone, and a site's is that within a sphere whose radius is about 0.4 of its atom's shortest bond.", "A label such as Ti2 counts that element's sites, in the structure's order."], "caution": "Some of these results are doubtful; see the notes after them.", "structure": {"cell": {"a": 6.655, "c": 11.617}, "sites": [["Ti", "4c", 0, 0, 0], ["Ti", "16l", 0.1629, 0.6629, 0.1531], ["Ge", "4a", 0, 0, 0.25], ["Ge", "8h", 0.3638, 0.8638, 0]], "relaxed_in": "r²SCAN", "starting_structure": "a calculated one from the Alexandria database"}, "values": {"magnetic_order": "antiferromagnetic", "kind_of_order_is_decided_in_this_method": true, "net_moment_μB_per_formula_unit": 0.0, "site_moments_μB": {"Ti2": [0.49, -0.49]}, "list_of_orders": [{"order": "the ground state's order (spins opposed in none of the Ti2–Ti2 pairs at 3.03 Å, all at 3.10 Å and all at 3.56 Å)", "energy_meV_per_magnetic_atom": -16.2}, {"order": "spins opposed in none of the Ti2–Ti2 pairs at 3.03 Å, half of the Ti1–Ti2 pairs at 3.06 Å, all of the Ti2–Ti2 pairs at 3.10 Å, none at 3.56 Å and all of the Ti1–Ti1 pairs at 4.70 Å", "energy_meV_per_magnetic_atom": -7.0}, {"order": "spins opposed in none of the Ti2–Ti2 pairs at 3.03 Å, half of the Ti1–Ti2 pairs at 3.06 Å, all of the Ti2–Ti2 pairs at 3.10 Å, none at 3.56 Å and none of the Ti1–Ti1 pairs at 4.70 Å", "energy_meV_per_magnetic_atom": -5.5}, {"order": "parallel spins (0.2 μB on only 4/5 of the Ti)", "energy_meV_per_magnetic_atom": 0}]}, "ground_state": {"method": "r²SCAN", "program": "dft", "energy_above_hull_meV_per_atom": 66}, "notes_on_the_results": {"notes": ["By their coarse meshes of k-points, the list's energies can be several meV off.", "The crystal lies 66 meV per atom above another structure of this formula, a measured one (COD 1539020) in space group P6_3/mcm.", "Spins are parallel out to 3.07 Å, and opposed in all of the Ti2–Ti2 pairs at 3.13 Å and in all at 3.52 Å. DFT often gives a metal weak moments that the real one lacks, so this one's may not be real.", "This is the lowest state found from 29 collinear starts. The list's distances and energies, per magnetic atom, are from rougher runs with fewer k-points, on the structure relaxed from parallel spins. With the two compared states relaxed and with the full k-points, this state lies 17.1 meV per magnetic atom below parallel spins. The list leaves out further states, from −4.9 up. The atoms that count as magnetic here are 4/5 of the Ti."]}}